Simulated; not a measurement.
{"formula": "C12H26O2", "space_group": "P2_1/c", "property": "refractive index and optical absorption", "method": {"name": "r²SCAN+rVV10 by independent particles, moved to HSE06's gap, without excitons, local fields, phonons or spin–orbit coupling", "program": "dft", "known_error": "In our tests on three crystals of molecules or rare-gas atoms the refractive index was 6 to 9% too high, partly because their relaxed cells are denser than the measured ones."}, "notes": ["The onsets rest on HSE06's gap, which is too narrow in such crystals, and leave out excitons, which lower a real edge and so take back much of that error, or reverse it. In our two tests, that gap lay 0.3 and 0.4 eV above the measured edge of absorption.", "Coordinates of k are in the reciprocal axes of the conventional cell.", "The remaining notes are on the crystal's structure and ground state.", "In a crystal of molecules, the gap in r²SCAN+rVV10 was typically 35 to 45% narrower than by G₀W₀ in our tests."], "structure": {"cell": {"a": 4.681, "b": 5.042, "c": 24.008, "beta": 93.04}, "sites": [["C", "4e", 0.0476, -0.0051, 0.1203], ["C", "4e", 0.1349, 0.2364, 0.5979], ["C", "4e", 0.143, 0.5168, 0.3305], ["C", "4e", 0.2278, 0.2519, 0.8089], ["C", "4e", 0.3215, 0.257, 0.5481], ["C", "4e", 0.4069, 0.5108, 0.0249], ["H", "4e", 0.0575, 0.6207, 0.9139], ["H", "4e", 0.0624, 0.1191, 0.9134], ["H", "4e", 0.0304, 0.6282, 0.2969], ["H", "4e", 0.036, 0.1348, 0.2953], ["H", "4e", 0.2396, 0.6193, 0.6329], ["H", "4e", 0.2082, 0.1281, 0.0149], ["H", "4e", 0.2477, 0.124, 0.6315], ["H", "4e", 0.2138, 0.6254, 0.0131], ["H", "4e", 0.3369, 0.6292, 0.3427], ["H", "4e", 0.3408, 0.1339, 0.3422], ["H", "4e", 0.5146, 0.1282, 0.0598], ["H", "4e", 0.4756, 0.1078, 0.2521], ["H", "4e", 0.4798, 0.1261, 0.442], ["O", "4e", 0.4087, 0.2169, 0.7634]], "relaxed_in": "r²SCAN+rVV10", "starting_structure": "a measured one from the Crystallography Open Database"}, "values": {"refractive_index_at_long_wavelengths": 1.59, "electronic_permittivity": 2.53, "refractive_index_at_589_nm": 1.6, "refractive_index_at_589_nm_by_polarisation": {"at 38° from a": 1.59, "at 35° from c": 1.6, "along b": 1.61}, "birefringence_at_long_wavelengths": 0.013, "birefringence_at_589_nm": 0.013, "abbe_number": 74, "onset_of_direct_absorption_at_1_per_μm_eV": 7.75, "onset_above_band_gap_eV": 0.28, "onset_of_direct_absorption_at_10_per_μm_eV": 8.69, "direct_absorption_at_589_nm_per_μm": 0, "efficiency_of_an_ideal_solar_cell_0.5_μm_thick_by_direct_absorption_percent": 0.0}, "ground_state": {"method": "r²SCAN+rVV10", "program": "dft", "energy_above_hull_meV_per_atom": 64, "magnetic_order": "none"}, "notes_on_the_results": {"notes": ["Every transition is moved up by 1.25 eV, which makes the least direct gap 7.55 eV, as in HSE06. The band gap in HSE06 is 7.46 eV, and without phonons nothing is absorbed between the two.", "The transition across r²SCAN+rVV10's least direct gap, at a point near k = (0.17, 0, 0), is weak: its Kane energy 2|p|²/m is 0.07 eV, as a mean over polarisations. That is summed over the 2 transitions within about 0.03 eV of the lowest. The first transition at that point whose mean Kane energy is 1 eV or more lies 1.14 eV higher.", "Some polarisation reaches 1 per μm at 7.59 eV, and at 7.83 eV all of them do, a spread of 0.24 eV. The first polarisation lies at 11° from c and the last at 42° from a, 33° apart. In between, the strongest absorption falls back to 1.0 per μm, at 7.68 eV.", "Up to 15 eV, the mean ε₂, smoothed by 0.1 eV, has a peak of 4.2 at 12.8 eV.", "The remaining notes are on the crystal's structure and ground state.", "Its volume ends 10% smaller than in the measured structure from which it began. The calculation leaves out thermal and zero-point expansion."]}, "run_times": {"this_property": ["HSE06 single point with band energies (80 atoms, 18 k-points, bands at 8 k-points): 20 s on 32 vCPUs (AMD EPYC).", "r²SCAN+rVV10 single point with independent-particle optics (80 atoms, 30 k-points, 255 bands, k·p interpolation between the k-points): 39 s on 16 vCPUs (AMD EPYC).", "r²SCAN+rVV10 single point with independent-particle optics (80 atoms, 30 k-points, 1 k-point for the optics, 123 empty bands): 25 s on 16 vCPUs (AMD EPYC).", "Together these used 28 vCPU-minutes."]}}